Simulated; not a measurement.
{"formula": "Ti3Ni5", "space_group": "Ibam", "property": "electric field gradients and quadrupole couplings", "method": {"name": "r²SCAN", "program": "our DFT code", "known_error": "In our tests on 74 crystals, 83 quadrupole couplings of various elements lay typically 10% from the measured ones, and within 25% four times in five, though small ones can be far off."}, "notes": ["The gradients are for atoms at rest. Vzz is the tensor's principal value of largest size. A coupling is the size of eQVzz/h, for the isotope's tabulated quadrupole moment Q (Stone, IAEA, INDC(NDS)-0833, 2021). A site's number counts its element's sites in the structure's order."], "caution": "Some of these results are doubtful; see the notes after them.", "structure": {"cell": {"a": 5.04, "b": 10.153, "c": 7.748}, "sites": [["Ti", "4a", 0, 0, 0.25], ["Ti", "8j", 0.2031, 0.3537, 0], ["Ni", "4b", 0.5, 0, 0.25], ["Ni", "8g", 0, 0.2497, 0.25], ["Ni", "8j", 0.2142, 0.1078, 0]], "relaxed_in": "r²SCAN", "starting_structure": "a guess, made by putting other elements into another crystal's structure, and relaxing or resizing it with learned potentials"}, "values": {"sites": {"Ti1": {"Vzz_1e21_V_per_m2": -2.13, "asymmetry": 0.97, "isotope": "49Ti", "quadrupole_coupling_size_MHz": 12.7, "highest_NQR_line_MHz": 2.45}, "Ti2": {"Vzz_1e21_V_per_m2": -0.67, "asymmetry": 0.75, "Vzz_axis": "at 88° to its shortest bond (to Ni)", "isotope": "49Ti", "quadrupole_coupling_size_MHz": 4.02, "highest_NQR_line_MHz": 0.809}, "Ni1": {"Vzz_1e21_V_per_m2": 3.94, "asymmetry": 0.83, "isotope": "61Ni", "quadrupole_coupling_size_MHz": 15.4, "highest_NQR_line_MHz": 8.54}, "Ni2": {"Vzz_1e21_V_per_m2": 1.6, "asymmetry": 0.31, "isotope": "61Ni", "quadrupole_coupling_size_MHz": 6.25, "highest_NQR_line_MHz": 3.17}, "Ni3": {"Vzz_1e21_V_per_m2": 0.9, "asymmetry": 0.84, "isotope": "61Ni", "quadrupole_coupling_size_MHz": 3.51, "highest_NQR_line_MHz": 1.95}}}, "ground_state": {"method": "r²SCAN", "program": "our DFT code", "energy_above_hull_meV_per_atom": 42, "magnetic_order": "none"}, "notes_on_the_results": {"notes": ["The gradient at Ni1, Ni2 and Ni3 is less sure than the known error says. In our repeats of gradients over 0.3 × 10²¹ V/m² that passed our other checks, our DFT code's and VASP's sizes differed by over a quarter at 17 of 48 sites of Ni and 12 of 44 of Ir, against 4% of all others.", "At Ni1, Ni2 and Ni3, a coarser mesh of k-points may change the gradient by up to a quarter, or by 0.04 × 10²¹ V/m² where it is small.", "Where the asymmetry is near 1, Vzz's sign and axis say little.", "The remaining notes are on the crystal's structure and ground state.", "Another structure of this formula, one built by analogy with a form of Ti₃Pd₅, in space group P4/mmm, lies 11 meV per atom below the crystal."]}, "run_times": {"this_property": ["Our DFT code, r²SCAN single point with electric field gradients, 2 runs (16 atoms): 28 s (1,215 k-points) and 39 s (540 k-points) on 16 vCPUs."]}}